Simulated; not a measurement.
{"formula": "YCuBN", "space_group": "P4/nmm", "property": "electric field gradients and quadrupole couplings", "method": {"name": "r²SCAN", "program": "dft", "known_error": "In our tests on 74 crystals, 83 quadrupole couplings of various elements lay typically 10% from the measured ones, and within 25% four times in five, though small ones can be far off."}, "notes": ["The gradients are for atoms at rest. Vzz is the tensor's principal value of largest size. A coupling is the size of eQVzz/h, for the isotope's tabulated quadrupole moment Q (Stone, IAEA, INDC(NDS)-0833, 2021)."], "caution": "Some of these results are doubtful; see the notes after them.", "structure": {"origin_choice": 2, "cell": {"a": 3.496, "c": 7.705}, "sites": [["Y", "2c", 0.25, 0.25, 0.3346], ["Cu", "2a", 0.75, 0.25, 0], ["B", "2c", 0.25, 0.25, 0.8262], ["N", "2c", 0.25, 0.25, 0.6389]], "relaxed_in": "r²SCAN", "starting_structure": "a calculated one from the Alexandria database"}, "values": {"sites": {"Y": {"Vzz_1e21_V_per_m2": -3.77, "asymmetry": 0.0}, "Cu": {"Vzz_1e21_V_per_m2": -2.07, "asymmetry": 0.0, "Vzz_axis": "along c", "isotope": "63Cu", "quadrupole_coupling_size_MHz": 11.0, "highest_NQR_line_MHz": 5.5}, "B": {"Vzz_1e21_V_per_m2": -1.54, "asymmetry": 0.0, "isotope": "11B", "quadrupole_coupling_size_MHz": 1.51, "highest_NQR_line_MHz": 0.757}, "N": {"Vzz_1e21_V_per_m2": -1.46, "asymmetry": 0.0, "isotope": "14N", "quadrupole_coupling_size_MHz": 0.72, "highest_NQR_line_MHz": 0.54}}}, "ground_state": {"method": "r²SCAN", "program": "dft", "energy_above_hull_meV_per_atom": 68, "magnetic_order": "none"}, "notes_on_the_results": {"notes": ["By Löwdin's projections, Cu's d orbitals hold 9.61 electrons, and dxy + dx²−y² − (dxz + dyz)/2 − dz² is +0.03, with z along the axis of Vzz. These counts move charge from anions to cations, so they compare only between sites with like neighbours, and to about 0.03 electron. A positive imbalance makes Vzz more positive, but uneven p orbitals, which aren't counted, often outweigh it.", "At Y, B and N, a coarser mesh of k-points may change the gradient by up to a quarter, or by 0.04 × 10²¹ V/m² where it is small."]}, "run_times": {"this_property": ["r²SCAN single point with electric field gradients (8 atoms, 4,046 k-points): 11 s on 16 vCPUs (AMD EPYC).", "r²SCAN single point with electric field gradients (8 atoms, 1,960 k-points): 20 s on 4 vCPUs (AMD EPYC).", "r²SCAN single point (8 atoms, 968 k-points): 14 s on 4 vCPUs (AMD EPYC).", "Together these used 5.2 vCPU-minutes."]}}